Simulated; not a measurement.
{"formula": "ZrO2", "space_group": "P4_2/nmc", "property": "a dopant's or impurity's charge states, levels and formation energy", "of": {"defect": "interstitial Pd"}, "series": ["Guests between the atoms in ZrO2 (P4_2/nmc)", "Pd between the atoms in different crystals"], "results": {"r²SCAN": {"method": {"name": "r²SCAN supercell at one k-point, searched from several starting structures in PBEsol, corrected for its size, and set against HSE06's band edges, with the energies of the states that are stable or nearly so from a larger supercell of 144 atoms", "program": "VASP 6.6.1 for the supercells and the alignment of the band edges, and our DFT code for the host's permittivities, gap in HSE06 and competing phases, with our own scripts for the search, the relaxations and the size correction", "known_error": "As it's run here, against 10 measured levels of interstitials (all in Si or Ge), this method was 0.08 eV off on average, or 7% of the gap (18% at worst), where guessing mid-gap is 27% off. Any that it didn't find in the gap (2) count as at its edge. That passed our mark. As it's run here, against 33 measured levels of 4d and 5d metals on a site (21 in Si or Ge), this method was 0.18 eV off on average, or 14% of the gap (35% at worst), and mostly too high, where guessing mid-gap is 26% off. Any that it didn't find in the gap (5) count as at its edge. That passed our mark. The tests of the method as it's run here weren't blind: the calculation, and our rules for which values count, were refined after results on those cases had been seen, though nothing was fitted to them. Formation energies were checked only for 8 interstitial 3d metals in Si, and were 0.43 eV (16%) from measured ones on average, and mostly too low.", "formation_energies": "They are VASP's, all lowered by 0.14 eV, which is our DFT code's difference from it on single points at a charge of +2, each with its own elements. That is because VASP's PAW files here are lighter."}, "values": {"host_band_gap_in_HSE06_eV": 5.71, "stable_charges": [4, 2, 1, 0], "further_charges_may_be_stable": true, "transition_levels": [{"charges": "+4/+2", "above_valence_band_eV": 2.11, "below_conduction_band_eV": 3.6}, {"charges": "+2/+1", "above_valence_band_eV": 2.98, "below_conduction_band_eV": 2.73}, {"charges": "+1/0", "above_valence_band_eV": 3.22, "below_conduction_band_eV": 2.49}], "formation_energy_with_fermi_level_at_valence_band_top_eV": {"+4": -5.05, "+3": -2.85, "+2": -0.83, "+1": 2.15, "0": 5.37}, "formation_energy_with_fermi_level_in_mid_gap_eV": 4.88, "growth_for_these_energies": {"favours_the_defect": "most", "chemical_potentials_from_elements_at_0_K_eV": {"Pd": 0.0}, "in_equilibrium_with": ["elemental Pd"]}, "unpaired_electrons": {"+4": 0, "+2": null, "+1": 1, "0": 0}, "capture_of_a_carrier": {"charge_before": 1, "captures": "hole", "zero_phonon_line_eV": 2.98, "relaxation_energy_eV": 1.4, "mean_phonon_energy_meV": 54, "huang_rhys_factor": 26.1, "classical_barrier_to_nonradiative_capture_eV": 0.45, "emission_peak_if_radiative_eV": 1.58, "emission_width_at_300_K_eV": 0.73}}, "bader_charges": {"method": "Bader's partition of r²SCAN's density in our DFT code, on VASP's structures and spins, in units of e. They are usually much smaller than formal charges.", "by_the_cell's_charge": {"+4": {"guest": 1.36, "nearest_neighbours": [{"element": "O", "count": 6, "mean_charge": -1.15, "in_the_perfect_crystal": -1.35}]}, "+2": {"guest": 0.81, "nearest_neighbours": [{"element": "O", "count": 5, "mean_charge": -1.24, "in_the_perfect_crystal": -1.35}]}, "+1": {"guest": 0.51, "nearest_neighbours": [{"element": "O", "count": 6, "mean_charge": -1.3, "in_the_perfect_crystal": -1.35}]}, "0": {"guest": 0.14, "nearest_neighbours": [{"element": "Zr", "count": 2, "mean_charge": 2.61, "in_the_perfect_crystal": 2.7}, {"element": "O", "count": 8, "mean_charge": -1.32, "in_the_perfect_crystal": -1.35}]}}}, "second_code": {"method": "Our DFT code repeated the stable states in r²SCAN as single points on VASP's structures and spins, with its own PAW files and its own energies of the elements. It then searched each for a lower electronic state, with the spin free and the atoms held. The structures, the band edges, any change in a larger supercell and any hydrogen-like estimate are taken from the first calculation, so those aren't checked.", "levels_above_valence_band": {"(+4/+2)": {"VASP_eV": 2.11, "dft_eV": 2.14, "difference_as_percent_of_the_gap": 0.4}, "(+2/+1)": {"VASP_eV": 2.98, "dft_eV": 2.98, "difference_as_percent_of_the_gap": 0.1}, "(+1/0)": {"VASP_eV": 3.22, "dft_eV": 3.21, "difference_as_percent_of_the_gap": -0.3}}, "formation_energy_from_the_elements_in_mid_gap": {"VASP_eV": 5.02, "dft_eV": 4.88, "difference_as_percent": -2.9}, "search_by_charge": {"+4": "It found no state more than 0.05 eV lower.", "+2": "It found no state more than 0.05 eV lower.", "+1": "It found no state more than 0.05 eV lower.", "0": "It found no state more than 0.05 eV lower."}}, "g0w0": {"method": "Our DFT code ran G₀W₀ from r²SCAN, without spin–orbit coupling, on the host's own cell, with a k-mesh of 4×4×3, and on the defect's closed shells, with the supercell's 60 sites and one k-point. A closed shell's quasiparticle gives the level with the atoms held, and our own code corrects that for the cell's size, taking its charge as a point. VASP's energy of the relaxation that follows is added where an electron leaves, and subtracted where one arrives. A level that takes several electrons at once is the mean of its steps. These levels weren't converged in the cell's size or checked against measurements, and a d or f level can depend strongly on the functional from which G₀W₀ starts.", "host's_gap_eV": 6.01, "levels": {"(+4/+2)": {"r²SCAN's_level_as_percent_of_HSE06's_gap": 37, "G₀W₀'s_level_above_its_valence_band_eV": 2.02, "as_percent_of_its_gap": 34, "steps": [{"from_charge": 4, "to_charge": 3, "G₀W₀'s_level_with_the_atoms_held_eV": 3.22, "r²SCAN's_relaxation_energy_in_the_first_supercell_eV": 1.34, "change_in_a_larger_supercell_eV": 0.23}, {"from_charge": 2, "to_charge": 3, "G₀W₀'s_level_with_the_atoms_held_eV": 0.85, "r²SCAN's_relaxation_energy_in_the_first_supercell_eV": 1.03, "change_in_a_larger_supercell_eV": 0.05}]}, "(+2/+1)": {"r²SCAN's_level_as_percent_of_HSE06's_gap": 52, "G₀W₀'s_level_above_its_valence_band_eV": 2.9, "as_percent_of_its_gap": 48, "steps": [{"from_charge": 2, "to_charge": 1, "G₀W₀'s_level_with_the_atoms_held_eV": 4.03, "r²SCAN's_relaxation_energy_in_the_first_supercell_eV": 1.42, "change_in_a_larger_supercell_eV": 0.29}]}, "(+1/0)": {"r²SCAN's_level_as_percent_of_HSE06's_gap": 56, "G₀W₀'s_level_above_its_valence_band_eV": 3.32, "as_percent_of_its_gap": 55, "steps": [{"from_charge": 0, "to_charge": 1, "G₀W₀'s_level_with_the_atoms_held_eV": 2.16, "r²SCAN's_relaxation_energy_in_the_first_supercell_eV": 1.09, "change_in_a_larger_supercell_eV": 0.07}]}}}}, "HSE06": {"method": {"name": "HSE06 supercell at one k-point, with the atoms relaxed from where r²SCAN left them after a search in PBEsol, and corrected for its size, with r²SCAN's changes of energy in a larger supercell of 144 atoms", "program": "Our DFT code, after the semilocal runs in VASP 6.6.1, with our own scripts for the search, the relaxations and the size correction", "known_error": "As it's run here, against 9 measured levels of interstitials (all in Si or Ge), this method was 0.13 eV off on average, or 12% of the gap (28% at worst), where guessing mid-gap is 26% off. Any that it didn't find in the gap (2) count as at its edge. That missed our pass mark, since it lacked over a fifth of the levels. It gave no value for 1 more. As it's run here, against 33 measured levels of 4d and 5d metals on a site (21 in Si or Ge), this method was 0.12 eV off on average, or 10% of the gap (32% at worst), and mostly too high, where guessing mid-gap is 26% off. Any that it didn't find in the gap (6) count as at its edge. That passed our mark. The tests of the method as it's run here weren't blind: the calculation, and our rules for which values count, were refined after results on those cases had been seen, though nothing was fitted to them."}, "values": {"host_band_gap_eV": 5.71, "stable_charges": [4, 2, 1, 0], "further_charges_may_be_stable": true, "transition_levels": [{"charges": "+4/+2", "above_valence_band_eV": 2.03, "below_conduction_band_eV": 3.68}, {"charges": "+2/+1", "above_valence_band_eV": 2.99, "below_conduction_band_eV": 2.72}, {"charges": "+1/0", "above_valence_band_eV": 3.26, "below_conduction_band_eV": 2.44}], "capture_of_a_carrier": {"charge_before": 1, "captures": "hole", "zero_phonon_line_eV": 2.99, "relaxation_energy_eV": 1.68, "mean_phonon_energy_meV": 54, "huang_rhys_factor": 31.0, "classical_barrier_to_nonradiative_capture_eV": 0.26, "emission_peak_if_radiative_eV": 1.31, "emission_width_at_300_K_eV": 0.8}}}, "DD-RSH-CAM": {"method": {"name": "DD-RSH-CAM supercell at one k-point, with the atoms relaxed from where r²SCAN left them after a search in PBEsol, and corrected for its size, with r²SCAN's changes of energy in a larger supercell of 144 atoms", "program": "Our DFT code, after the semilocal runs in VASP 6.6.1, with our own scripts for the search, the relaxations and the size correction", "known_error": "As it's run here, against 9 measured levels of interstitials (all in Si or Ge), this method was 0.23 eV off on average, or 20% of the gap (54% at worst), and mostly too high, where guessing mid-gap is 26% off. Any that it didn't find in the gap (2) count as at its edge. That missed our pass mark, since it lacked over a fifth of the levels. It gave no value for 1 more. As it's run here, against 31 measured levels of 4d and 5d metals on a site (21 in Si or Ge), this method was 0.17 eV off on average, or 13% of the gap (32% at worst), and mostly too high, where guessing mid-gap is 25% off. Any that it didn't find in the gap (6) count as at its edge. That passed our mark. It gave no value for 2 more. The tests of the method as it's run here weren't blind: the calculation, and our rules for which values count, were refined after results on those cases had been seen, though nothing was fitted to them."}, "values": {"host_band_gap_eV": 6.64, "stable_charges": [4, 2, 1, 0], "further_charges_may_be_stable": true, "transition_levels": [{"charges": "+4/+2", "above_valence_band_eV": 2.53, "below_conduction_band_eV": 4.1}, {"charges": "+2/+1", "above_valence_band_eV": 3.46, "below_conduction_band_eV": 3.18}, {"charges": "+1/0", "above_valence_band_eV": 3.93, "below_conduction_band_eV": 2.71}], "capture_of_a_carrier": {"charge_before": 1, "captures": "hole", "zero_phonon_line_eV": 3.46, "relaxation_energy_eV": 1.87, "mean_phonon_energy_meV": 55, "huang_rhys_factor": 33.8, "classical_barrier_to_nonradiative_capture_eV": 0.33, "emission_peak_if_radiative_eV": 1.58, "emission_width_at_300_K_eV": 0.85}}}}, "agreement": "The functionals r²SCAN, HSE06 and DD-RSH-CAM agree that this defect can turn positive (a donor level), and that it is stable at a charge of +4, +2, +1 and 0. A level counts here however deep it is, and needn't dope the crystal. Further charges may be stable in each. Of the levels that can be compared, (+1/0) differs most: r²SCAN, HSE06 and DD-RSH-CAM put it 56%, 57% and 59% of the way up their gaps, and differ by 3% of the gap. These results aren't independent: the hybrids start from r²SCAN's structures and spins, or from each other's, and try no other charge, and r²SCAN takes HSE06's band edges.", "formation_energy_from_the_elements_in_mid_gap": {"about": "The guest comes from its element at 0 K, and any atom that it replaces returns to its own, so no compound limits their chemical potentials. The Fermi level is in the middle of HSE06's gap, and each method has its own lowest charge there. The elements have r²SCAN's structures and magnetic orders in each method, but for weak moments and moves worth under 0.05 eV, and any change that r²SCAN found in a larger supercell is added in each. Unless it's noted otherwise, the r²SCAN and rev-vdW-DF2 values are VASP's, shifted by our DFT code's difference from it on single points in r²SCAN. The HSE06 value comes from the same code and supercells as its levels, with no dispersion forces. The rev-vdW-DF2 value comes from single points in VASP on r²SCAN's structures and spins, at each charge within 0.5 eV of the lowest in r²SCAN. HSE06's and rev-vdW-DF2's formation energies haven't been checked against measurements. HSE06's value rests on elemental Pd, and a hybrid is poorly suited to a metal with partly filled d bands.", "r²SCAN": {"program": "VASP, shifted towards our DFT code", "charge": 2, "energy_eV": 4.88}, "HSE06": {"program": "our DFT code", "charge": 2, "energy_eV": 4.46, "by_charge_with_fermi_level_at_valence_band_top_eV": {"+4": -5.3, "+2": -1.25, "+1": 1.74, "0": 5.0}}, "rev-vdW-DF2": {"program": "VASP, shifted towards our DFT code", "charge": 2, "energy_eV": 4.97}, "agreement": {"on_the_sign": "they agree", "spread_eV": 0.51, "spread_as_percent_of_the_mean_size": 11}}, "explaining_quantities": {"about": "These are for the first supercell, and the charges that came out stable, except those whose energy is only an estimate. Each functional relaxes from the last one's structure, and stops once it's predicted to gain under 8 meV more (16 in r²SCAN, after its first step), so distances may be a few hundredths of an Å off its own minimum, or still the last one's. One k-point can split bonds that should be equal, by as much as 6% for a soft centre in a narrow gap, and so a splitting of that size doesn't show a real distortion. A guest's move off its site may be false too. Orbitals are Kohn–Sham ones at the supercell's one k-point, which misses the band edges, and count from that functional's own valence-band top with no correction for the cell's charge, so they aren't transition levels. The nearest atoms needn't all be bonded.", "host_band_edges_on_r²SCAN's_structure_with_the_mean_potentials_aligned": {"r²SCAN": {"valence_band_top_eV": 0.0, "conduction_band_bottom_eV": 4.59}, "HSE06": {"valence_band_top_eV": -0.72, "conduction_band_bottom_eV": 4.99}}, "host_static_permittivity_in_r²SCAN_principal_values": [18.0, 76.2, 76.2], "r²SCAN": {"moments_and_shares": "within VASP's atomic spheres", "by_charge": {"+4": {"no_atom_moved_in_this_functional": true, "nearest_atoms_Å": {"O": [1.98, 1.98, 1.98, 1.98, 1.99, 2.0]}, "largest_move_of_a_host_atom_Å": 0.64, "the_cell's_moment_μB": 0, "highest_filled_orbital": {"eV": -0.07, "percent_on_the_guest": 3}, "lowest_empty_orbital": {"eV": 2.18, "percent_on_the_guest": 49}}, "+2": {"is_settled": false, "no_atom_moved_in_this_functional": true, "nearest_atoms_Å": {"O": [1.97, 2.0, 2.01, 2.05, 2.36]}, "largest_move_of_a_host_atom_Å": 0.44, "the_cell's_moment_μB": 0, "highest_filled_orbital": {"eV": 1.09, "percent_on_the_guest": 52}, "lowest_empty_orbital": {"eV": 2.82, "percent_on_the_guest": 55}}, "+1": {"no_atom_moved_in_this_functional": true, "nearest_atoms_Å": {"O": [2.12, 2.13, 2.18, 2.2, 2.35, 2.5], "Zr": [2.59]}, "largest_move_of_a_host_atom_Å": 0.45, "the_cell's_moment_μB": 1, "moment_on_the_guest_μB": 0.65, "highest_filled_orbital": {"eV": 1.55, "percent_on_the_guest": 54}, "lowest_empty_orbital": {"eV": 2.9, "percent_on_the_guest": 65}}, "0": {"nearest_atoms_Å": {"O": [2.22, 2.22, 2.35, 2.36, 2.45, 2.46, 2.52, 2.52], "Zr": [2.56, 2.64, 2.73, 2.74]}, "largest_move_of_a_host_atom_Å": 0.48, "the_cell's_moment_μB": 0, "highest_filled_orbital": {"eV": 2.14, "percent_on_the_guest": 70}, "lowest_empty_orbital": {"eV": 4.68, "percent_on_the_guest": 13}}}}, "HSE06": {"moments_and_shares": "Hirshfeld's and Voronoi's, in our DFT code", "by_charge": {"+4": {"nearest_atoms_Å": {"O": [1.96, 1.96, 1.96, 1.97, 1.98, 1.98]}, "largest_move_of_a_host_atom_Å": 0.67, "the_cell's_moment_μB": 0, "highest_filled_orbital": {"eV": -0.09, "percent_on_the_guest": 2}, "lowest_empty_orbital": {"eV": 3.58, "percent_on_the_guest": 43}}, "+2": {"nearest_atoms_Å": {"O": [1.95, 1.99, 2.0, 2.03, 2.37]}, "largest_move_of_a_host_atom_Å": 0.45, "the_cell's_moment_μB": 0, "highest_filled_orbital": {"eV": 0.98, "percent_on_the_guest": 41}, "lowest_empty_orbital": {"eV": 4.32, "percent_on_the_guest": 48}}, "+1": {"nearest_atoms_Å": {"O": [2.13, 2.14, 2.18, 2.2, 2.37, 2.48], "Zr": [2.6]}, "largest_move_of_a_host_atom_Å": 0.45, "the_cell's_moment_μB": 1, "moment_on_the_guest_μB": 0.67, "highest_filled_orbital": {"eV": 1.43, "percent_on_the_guest": 44}, "lowest_empty_orbital": {"eV": 4.4, "percent_on_the_guest": 60}}, "0": {"nearest_atoms_Å": {"O": [2.22, 2.22, 2.35, 2.38, 2.43, 2.47, 2.52, 2.53], "Zr": [2.57, 2.64, 2.73, 2.75]}, "largest_move_of_a_host_atom_Å": 0.48, "the_cell's_moment_μB": 0, "highest_filled_orbital": {"eV": 2.18, "percent_on_the_guest": 62}, "lowest_empty_orbital": {"eV": 5.88, "percent_on_the_guest": 9}}}}, "DD-RSH-CAM": {"moments_and_shares": "Hirshfeld's and Voronoi's, in our DFT code", "by_charge": {"+4": {"nearest_atoms_Å": {"O": [1.95, 1.95, 1.96, 1.96, 1.96, 1.96]}, "largest_move_of_a_host_atom_Å": 0.68, "the_cell's_moment_μB": 0, "highest_filled_orbital": {"eV": -0.1, "percent_on_the_guest": 1}, "lowest_empty_orbital": {"eV": 4.72, "percent_on_the_guest": 43}}, "+2": {"nearest_atoms_Å": {"O": [1.96, 1.98, 1.99, 2.02, 2.38]}, "largest_move_of_a_host_atom_Å": 0.48, "the_cell's_moment_μB": 0, "highest_filled_orbital": {"eV": 0.89, "percent_on_the_guest": 38}, "lowest_empty_orbital": {"eV": 5.5, "percent_on_the_guest": 48}}, "+1": {"nearest_atoms_Å": {"O": [2.14, 2.15, 2.18, 2.21, 2.39, 2.47], "Zr": [2.61]}, "largest_move_of_a_host_atom_Å": 0.44, "the_cell's_moment_μB": 1, "moment_on_the_guest_μB": 0.72, "highest_filled_orbital": {"eV": 1.34, "percent_on_the_guest": 50}, "lowest_empty_orbital": {"eV": 5.8, "percent_on_the_guest": 60}}, "0": {"nearest_atoms_Å": {"O": [2.25, 2.26, 2.35, 2.39, 2.42, 2.48, 2.48, 2.52], "Zr": [2.61, 2.67, 2.7, 2.76]}, "largest_move_of_a_host_atom_Å": 0.45, "the_cell's_moment_μB": 0, "highest_filled_orbital": {"eV": 2.09, "percent_on_the_guest": 62}, "lowest_empty_orbital": {"eV": 6.76, "percent_on_the_guest": 10}}}}}, "structure": {"host": {"relaxed_in": "r²SCAN", "relaxed_by": "our DFT code", "origin_choice": 2, "cell": {"a": 3.601, "c": 5.227}, "sites": [["Zr", "2a", 0.75, 0.25, 0.75], ["O", "4d", 0.25, 0.25, 0.0532]], "starting_structure": "a calculated one from the Materials Project"}, "defect_in_r²SCAN": {"supercell_vectors_Å": [[3.601, 7.202, -5.227], [3.601, 7.202, 5.227], [7.202, -3.601, -5.227]], "the_16_nearest_atoms_from_the_guest_by_charge_Å": {"+4": [["O", 0.01, -1.96, 0.24], ["O", -0.02, 1.96, 0.27], ["O", 1.54, 0.05, 1.24], ["O", -1.56, -0.06, 1.23], ["O", 1.5, 0.02, -1.31], ["O", -1.49, -0.01, -1.33], ["Zr", -0.01, 0.01, 2.64], ["Zr", 1.87, 2.04, -0.7], ["Zr", -1.91, -2.01, -0.69], ["Zr", 1.9, -2.01, -0.75], ["Zr", -1.91, 2.02, -0.73], ["O", -0.01, 1.89, -2.24], ["O", 0.06, -1.87, -2.27], ["Zr", 0.0, 0.01, -3.24], ["O", 0.07, -1.92, 3.14], ["O", -0.06, 1.93, 3.17]], "+2, not settled": [["O", -1.55, -0.02, 1.21], ["O", 0.07, -1.97, 0.36], ["O", 0.05, 1.98, 0.33], ["O", 1.62, 0.0, -1.26], ["O", 1.9, 0.18, 1.38], ["O", -2.05, 0.01, -1.48], ["Zr", 0.16, 0.0, 2.55], ["Zr", -1.84, -1.92, -0.63], ["Zr", -1.85, 1.94, -0.65], ["O", -0.1, -1.79, -2.15], ["O", -0.14, 1.8, -2.19], ["Zr", 2.02, 1.93, -0.47], ["Zr", 2.01, -1.95, -0.49], ["Zr", 0.06, 0.0, -3.17], ["O", -0.01, 1.88, 3.19], ["O", 0.08, -1.9, 3.21]], "+1": [["O", -2.06, 0.05, -0.51], ["O", 0.04, 1.72, -1.26], ["O", 2.11, 0.07, -0.54], ["O", 0.02, -1.87, 1.16], ["O", 0.38, -1.77, -1.51], ["O", 0.06, 2.06, 1.41], ["Zr", 0.11, 0.0, -2.59], ["O", -1.74, 0.02, 2.01], ["O", 1.8, 0.08, 1.99], ["Zr", -1.84, 1.95, 0.46], ["Zr", -1.96, -1.85, 0.43], ["Zr", 1.96, -1.89, 0.33], ["Zr", 1.93, 1.94, 0.41], ["Zr", 0.04, 0.12, 3.08], ["O", -1.8, 0.03, -3.27], ["O", 1.96, 0.12, -3.35]], "0": [["O", -2.06, 0.22, -0.81], ["O", 0.1, -2.03, 0.89], ["O", 2.15, 0.22, -0.92], ["O", 0.3, -1.59, -1.72], ["O", 0.12, 2.18, 1.11], ["O", -1.69, 0.07, 1.79], ["O", 0.11, 1.97, -1.56], ["O", 1.86, 0.15, 1.7], ["Zr", -1.89, -1.71, 0.12], ["Zr", 2.0, -1.71, 0.05], ["Zr", -1.75, 2.09, 0.09], ["Zr", 0.18, 0.21, -2.72], ["Zr", 0.09, 0.29, 2.82], ["Zr", 1.95, 2.06, 0.04], ["O", -1.7, 0.17, -3.5], ["O", -1.67, -3.38, -1.06]]}}}, "notes": {"on all the methods": ["Charges from +4 to 0 were calculated, in a supercell of 60 atoms whose images lie 9.6 Å apart. There, at one mean-value k-point, away from Γ, VASP relaxed 62 defect structures with PBEsol, and then, with r²SCAN, the best at each charge that the defect held. A relaxation stops, often at its first step in the second functional, once it is predicted to gain under 4 meV more in the first or 8 meV in the second (16 after its first step), and that gain is counted. One that runs out of steps may have up to 50 meV left. The size correction (after Kumagai and Oba) uses a static permittivity of 18 to 76 by axis. Of the structures in PBEsol, 44 began from random places, at charges of +4, +3, +2, +1 and 0. Where PBEsol left other forms near the best there, the lowest few were relaxed in r²SCAN too. Last, four in PBEsol began from the best structure of a nearby charge. That stage found no clearly lower state that is counted.", "No charge more positive than +4 was calculated, though it may reach one, so a level may be missing, and the formation energy too high.", "Only its likeliest places and some random ones were calculated, so a lower one may have been missed.", "A guest that takes a host atom's site, and leaves that atom between the others, can count as this defect too, but the search often misses such forms. The values aren't compared with those of the two as separate defects, which may cost less.", "Only the nearest neighbours are listed, so longer bonds may be left out.", "Every value leaves out spin–orbit coupling, which in r²SCAN hardly changes the host's gap.", "The host was relaxed with its symmetry kept. On a coarser k-mesh that both codes took, VASP's gap with the supercell's PAW files differs from our DFT code's in HSE06 by +0.002 eV (+0.0%), and in DD-RSH-CAM by +0.007 eV (+0.1%).", "DD-RSH-CAM's share of exact exchange comes from the electronic permittivity in r²SCAN, and wasn't made self-consistent. Fitted to the screening in the random-phase approximation on r²SCAN's bands, its inverse range is 1.49 Å⁻¹.", "The search can still miss a lower structure. In 91 settled defects of a random sample, twelve further random starting structures at each charge that they held lowered the least energy at some Fermi level by over 0.1 eV in 11, in r²SCAN's first supercell. The median of those falls was 0.4 eV (17% of the gap), and the largest 1.9 eV. Counting unstable charges too, 27 of 424 states fell by over 0.1 eV. This record's values include no such further random structures.", "To scale any error here, 0.1 eV is 1.8% of this crystal's gap in HSE06. The tests and other runs of ours that the methods' notes cite mostly used earlier builds of the programs."], "on r²SCAN": ["Aligned by the mean electrostatic potential, HSE06's valence-band top lies 0.72 eV below r²SCAN's, and its conduction-band bottom 0.40 eV above r²SCAN's, whose gap is 4.59 eV with the supercell's settings. Unless it is said below, a deep level stays put while those edges move, so its depth changes by that edge's shift.", "With r²SCAN, VASP also relaxed the states that are stable or nearly so in a larger supercell, of 144 atoms whose images lie 12.7 Å apart, and corrected them likewise. That changed their energies by −0.65 eV at +4, −0.42 eV at +3, −0.38 eV at +2, −0.08 eV at +1 and −0.01 eV at 0. The results include those changes, while the structures are the first cell's. Any other charge takes the change of the nearest one that was repeated. Counting from the valence-band top, the first cell alone gave (+4/+3) at 1.97 eV; (+3/+2) at 1.97 eV; (+2/+1) at 2.68 eV; (+1/0) at 3.15 eV. A still larger cell might move (+4/+2), (+2/+1) and the formation energy by up to as much again, either way.", "The level (+4/+2) takes more than one electron at once, but there the charge +3 lies 0.09 eV higher, so near that a negative U isn't shown.", "At a charge of +2, it has 5 O at 1.97 to 2.36 Å. At a charge of +1, with one unpaired electron and 61% of the atoms' spin on one Pd, it has 6 O at 2.12 to 2.50 Å. At a charge of +4, it has 6 O at 1.98 Å. At a charge of 0, it has 8 O at 2.22 to 2.52 Å and 2 Zr at 2.56 to 2.64 Å.", "At a charge of +1 the defect can capture a hole from the valence-band top, which frees 2.98 eV. The atoms then move, by 4.4 amu^½ Å in mass-weighted distance, and give 1.40 eV to phonons, so the emission peaks at 1.58 eV. That relaxation includes its change of +0.21 eV from the first supercell to the larger one in r²SCAN, since that cell changed the two charges' energies unequally. Of the first supercell's 1.19 eV, 0.39 eV is the correction for the cell's size, mostly for the ions' polarisation beyond it. The motion and its forces are only those within the cell. By the forces that set off that motion, the phonons' mean energy is 54 meV, and so the Huang–Rhys factor is 26. That makes the band 0.64 eV wide at half its height in the cold, and 0.73 eV at 300 K. The two states' parabolas cross 0.45 eV up, which is the classical barrier to capture without light. Any error in HSE06's gap passes into these energies. Stiff modes rule the phonons' mean energy, so the Huang–Rhys factor is a lower bound. This isn't the light of a transition within Pd's own d or f shells, which wasn't calculated. The hole is taken from its band's edge, though by this method it first traps itself in this crystal, by 0.48 eV, which would lower the zero-phonon line by as much. In our tests of an earlier version of this method in GaN, emission peaks were 0.15 to 0.9 eV too low, or 4 to 26% of its gap.", "Where Pd has a partly filled d or f shell, its levels are less sure, since r²SCAN misplaces such a shell. The spin isn't settled, since in the first supercell, with two unpaired electrons the charge of +2 lies only about 0.12 eV higher than with none. No run was made at a negative charge, since the search stops where PBEsol shows no level of the defect's own for more electrons, so such a state isn't ruled out.", "With the Fermi level less than 1.26 eV above the valence-band top its energy is below zero, so it would form until it had pushed the Fermi level back.", "The size correction reaches 2.1 eV in the first supercell, so the energy at a charge of +4 is less sure. HSE06 often makes so wide a gap too narrow, by a few tenths of an eV or, in the widest, by over 2 eV, so levels may lie further from one edge or both than is given, and one just inside the true gap may be missed. The edges' error also passes into the formation energies of charged states, and of those with a shallow or localised carrier.", "The chemical potentials rest on energies at 0 K in r²SCAN, by our DFT code, of the elements, the host and any competing phases, each relaxed within its symmetry and searched for lower magnetic states in small cells. Those phases were picked from lists of known and predicted crystals by earlier calculations and learned potentials' estimates, so one may have been missed. Unmeasured cells that seem to be only the host with a little of the guest weren't counted."], "on HSE06": ["Our DFT code then relaxed the perfect cell and six of the defect's structures in HSE06, on the same lattice. The perfect cell's atoms moved by up to 0.02 Å, which gained 0.02 eV, and the defect's structures were given the same moves beforehand. The valence-band top and the gap of 5.71 eV are HSE06's by our DFT code for the crystal's own cell, whose atoms were relaxed likewise, but on a k-mesh and with its symmetry kept. That hardly changed the gap.", "At each structure's end our DFT code searched for a lower electronic state, with the net spin free. The atoms were held in that search, so it can miss a state that is lower only once they have moved. For the states that count it found none more than 0.03 eV lower.", "With r²SCAN, VASP also relaxed the states that are stable or nearly so in a larger supercell, of 144 atoms whose images lie 12.7 Å apart, and corrected them likewise. That changed their energies by −0.65 eV at +4, −0.42 eV at +3, −0.38 eV at +2, −0.08 eV at +1 and −0.01 eV at 0. HSE06 wasn't run in that cell, and its energies at those charges are given the same changes. A still larger cell might move a level by up to as much again, either way. Any other charge takes the change of the nearest one that was repeated.", "As the Fermi level rises through the gap, the defect's charge goes from +4 to +2, then +1, then 0. (+4/+2) lies 2.03 eV above the valence-band top and 3.68 eV below the conduction-band bottom. It takes more than one electron at once (negative U), and there the charge +3 lies 0.14 eV higher. (+2/+1) lies 2.99 eV above the valence-band top and 2.72 eV below the conduction-band bottom. (+1/0) lies 3.26 eV above the valence-band top and 2.44 eV below the conduction-band bottom. No negative state was found to be stable in the gap.", "Counting from the valence-band top, the study from r²SCAN's energies, in the same gap, has (+4/+2) at 2.11 eV; (+2/+1) at 2.98 eV; (+1/0) at 3.22 eV.", "At a charge of +2, it has 5 O at 1.95 to 2.37 Å. At a charge of +1, with one unpaired electron and 63% of the atoms' spin on one Pd, it has 6 O at 2.13 to 2.48 Å. At a charge of +4, it has 6 O at 1.97 Å. At a charge of 0, it has 8 O at 2.22 to 2.53 Å and 2 Zr at 2.57 to 2.64 Å.", "The defect's own relaxation in HSE06 gained 0.05 eV at +4, 0.04 eV at +3, 0.03 eV at +2, 0.02 eV at +1 and 0.01 eV at 0.", "At a charge of +1 the defect can capture a hole from the valence-band top, which frees 2.99 eV. The atoms then move, by 4.6 amu^½ Å in mass-weighted distance, and give 1.68 eV to phonons, so the emission peaks at 1.31 eV. That relaxation includes its change of +0.21 eV from the first supercell to the larger one in r²SCAN, since that cell changed the two charges' energies unequally. Of the first supercell's 1.47 eV, 0.40 eV is the correction for the cell's size, mostly for the ions' polarisation beyond it. The motion and its forces are only those within the cell. By the forces that set off that motion, the phonons' mean energy is 54 meV, and so the Huang–Rhys factor is 31. That makes the band 0.71 eV wide at half its height in the cold, and 0.80 eV at 300 K. The two states' parabolas cross 0.26 eV up, which is the classical barrier to capture without light. Any error in HSE06's gap passes into these energies. Stiff modes rule the phonons' mean energy, so the Huang–Rhys factor is a lower bound. This isn't the light of a transition within Pd's own d or f shells, which wasn't calculated. This hybrid's light, as it's calculated here, wasn't checked against measurement.", "Where Pd has a partly filled d or f shell, its levels are less sure, since its starting structures and spins come from semilocal functionals, and a hybrid too can misplace such a shell. No run was made at a negative charge, since the search stops where PBEsol shows no level of the defect's own for more electrons, so such a state isn't ruled out.", "HSE06 often makes so wide a gap too narrow, by a few tenths of an eV or, in the widest, by over 2 eV, so levels may lie further from one edge or both than is given, and one just inside the true gap may be missed."], "on DD-RSH-CAM": ["Our DFT code then relaxed the perfect cell and six of the defect's structures in DD-RSH-CAM, on the same lattice. The perfect cell's atoms moved by up to 0.03 Å, which gained 0.08 eV, and the defect's structures were given the same moves beforehand. The valence-band top and the gap of 6.64 eV are DD-RSH-CAM's by our DFT code for the crystal's own cell, whose atoms were relaxed likewise, but on a k-mesh and with its symmetry kept. That widened the gap by 0.03 eV. DD-RSH-CAM's share of exact exchange falls from 100% at short range to 20% at long range, which is the inverse of the crystal's electronic permittivity, and is half way between at 0.3 Å. Where a band edge is made of d levels whose shell isn't full, DD-RSH-CAM's gap can be far too wide: by 1 to 3 eV in the monoxides from MnO to NiO (Liu et al., 2020, J. Phys.: Condens. Matter 32, 015502). In our tests it is 0.7 eV too wide in TiO₂, whose shell is empty, and in LiCoO₂, whose cobalt has no moment, it is 6.5 eV where HSE06 gives 4.2.", "At each structure's end our DFT code searched for a lower electronic state, with the net spin free. The atoms were held in that search, so it can miss a state that is lower only once they have moved. For the states that count it found none more than 0.03 eV lower.", "With r²SCAN, VASP also relaxed the states that are stable or nearly so in a larger supercell, of 144 atoms whose images lie 12.7 Å apart, and corrected them likewise. That changed their energies by −0.65 eV at +4, −0.42 eV at +3, −0.38 eV at +2, −0.08 eV at +1 and −0.01 eV at 0. DD-RSH-CAM wasn't run in that cell, and its energies at those charges are given the same changes. A still larger cell might move a level by up to as much again, either way. Any other charge takes the change of the nearest one that was repeated.", "As the Fermi level rises through the gap, the defect's charge goes from +4 to +2, then +1, then 0. (+4/+2) lies 2.53 eV above the valence-band top and 4.10 eV below the conduction-band bottom. It takes more than one electron at once (negative U), and there the charge +3 lies 0.12 eV higher. (+2/+1) lies 3.46 eV above the valence-band top and 3.18 eV below the conduction-band bottom. (+1/0) lies 3.93 eV above the valence-band top and 2.71 eV below the conduction-band bottom. No negative state was found to be stable in the gap.", "Counting from the valence-band top, the study from r²SCAN's energies, in HSE06's gap of 5.7 eV, has (+4/+2) at 2.11 eV; (+2/+1) at 2.98 eV; (+1/0) at 3.22 eV. That puts (+4/+2) 3.60 eV, (+2/+1) 2.73 eV and (+1/0) 2.49 eV below HSE06's conduction-band bottom.", "At a charge of +2, it has 5 O at 1.96 to 2.38 Å. At a charge of +1, with one unpaired electron and 65% of the atoms' spin on one Pd, it has 6 O at 2.14 to 2.47 Å. At a charge of +4, it has 6 O at 1.96 Å. At a charge of 0, it has 8 O at 2.25 to 2.52 Å and 3 Zr at 2.61 to 2.70 Å.", "The defect's own relaxation in DD-RSH-CAM gained 0.13 eV at +4, 0.09 eV at +3, 0.06 eV at +2, 0.05 eV at +1 and 0.05 eV at 0.", "At a charge of +1 the defect can capture a hole from the valence-band top, which frees 3.46 eV. The atoms then move, by 4.7 amu^½ Å in mass-weighted distance, and give 1.87 eV to phonons, so the emission peaks at 1.58 eV. That relaxation includes its change of +0.21 eV from the first supercell to the larger one in r²SCAN, since that cell changed the two charges' energies unequally. Of the first supercell's 1.66 eV, 0.42 eV is the correction for the cell's size, mostly for the ions' polarisation beyond it. The motion and its forces are only those within the cell. By the forces that set off that motion, the phonons' mean energy is 55 meV, and so the Huang–Rhys factor is 34. That makes the band 0.76 eV wide at half its height in the cold, and 0.85 eV at 300 K. The two states' parabolas cross 0.33 eV up, which is the classical barrier to capture without light. Any error in DD-RSH-CAM's gap passes into these energies. Stiff modes rule the phonons' mean energy, so the Huang–Rhys factor is a lower bound. This isn't the light of a transition within Pd's own d or f shells, which wasn't calculated. This hybrid's light, as it's calculated here, wasn't checked against measurement.", "Where Pd has a partly filled d or f shell, its levels are less sure, since its starting structures and spins come from semilocal functionals, and a hybrid too can misplace such a shell. No run was made at a negative charge, since the search stops where PBEsol shows no level of the defect's own for more electrons, so such a state isn't ruled out."]}, "run_times": ["HSE06 single point, with a search for lower states, in our DFT code, 2 runs (60 to 61 atoms): 186 to 565 s each on 8 vCPUs (AMD EPYC, Intel Xeon).", "HSE06 relaxation, with a search for lower states, in our DFT code, 8 runs (60 to 61 atoms): 112 to 1,493 s each on 8 vCPUs (AMD EPYC, Intel Xeon).", "HSE06 band edges of the host in our DFT code (6 atoms): 7 s on 16 vCPUs (AMD EPYC).", "HSE06 relaxation of the host's own cell in our DFT code (6 atoms): 18 s on 8 vCPUs (AMD EPYC).", "HSE06 band edges of the host in our DFT code (6 atoms): 16 s on 8 vCPUs (AMD EPYC).", "DD-RSH-CAM single point, with a search for lower states, in our DFT code, 2 runs (60 to 61 atoms): 276 to 855 s each on 8 vCPUs (AMD EPYC, Intel Xeon).", "DD-RSH-CAM relaxation, with a search for lower states, in our DFT code, 8 runs (60 to 61 atoms): 160 to 2,106 s each on 8 vCPUs (AMD EPYC, Intel Xeon).", "DD-RSH-CAM band edges of the host in our DFT code (6 atoms): 8 s on 16 vCPUs (AMD EPYC).", "DD-RSH-CAM relaxation of the host's own cell in our DFT code (6 atoms): 31 s on 8 vCPUs (Intel Xeon).", "DD-RSH-CAM band edges of the host in our DFT code (6 atoms): 13 s on 8 vCPUs (AMD EPYC).", "HSE06 single point of a reference in our DFT code (1 atoms): 21 s on 8 vCPUs (AMD EPYC).", "r²SCAN single point, with a search for lower states, in our DFT code, 5 runs (60 to 61 atoms): 42 to 94 s each on 8 vCPUs (Intel Xeon).", "r²SCAN single point of a reference in our DFT code (1 atoms): 3 s on 8 vCPUs (AMD EPYC).", "G₀W₀ of the host in our DFT code (6 atoms): 6 s on 16 vCPUs (AMD EPYC).", "G₀W₀ of a doped supercell in our DFT code, 3 runs (61 atoms): 50 to 174 s each on 16 vCPUs (Intel Xeon)."]}